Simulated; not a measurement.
{"material": "Cu₃Au(111) on Ta₂O₅(110) (B-type pentoxide structure)", "family": "metal films on oxides and halides", "design": {"metal": "Cu3Au(111)", "substrate": "Ta2O5(110)"}, "interface": "Cu₃Au(111) on Ta₂O₅(110) (B-type pentoxide structure)", "metal_structure": "L1₂", "model": "A clean film on a clean face, at 0 K. It is strained to a common cell with at least six of its atoms to a layer, and never to a smaller one or a multiple of that, even where the two lattices match, so it usually meets the face at many different sites. The work of adhesion is the work to part them, or twice the metal's surface energy if that is less. The contact angle follows from it by the Young–Dupré equation.", "method": "r²SCAN+rVV10 with PAW at 450 eV, in the DFT code. The learned potential PET-MAD searched for the face's reconstruction and the film's placing, and DFT relaxed the lowest that it found, with the ceramic's lower half held and the film's outer layers rigid. There is no dipole correction. Each material's crystal and surface energy, and an insulator's band edges, were calculated once beforehand, and aren't among this design's timed runs.", "check_against_measurements": {"summary": "The work of adhesion was compared with published wetting, mostly read at second hand (Harding 1970, Ogino 1973, Li 1992, Gladkikh 2015, and others). Nearly all is of liquid drops, whose works were divided by 0.78, the median ratio of the liquids' measured tensions to the calculated surface energies. On 46 pairs, changes were 0.73 J/m² off, against 0.84 for predicting none, but changes of substrate alone were no better than predicting none, and Fe, Co and Ni on silica came out about 1 J/m² too low. So the least change is supported only for a change of metal. A single contact angle, fitted to all pairs, does better, at 0.60. Pairs that reacted in the laboratory were left out, though some are allowed here, such as Ti on MgO. The angle was not scored, and the height and the barrier are unchecked. Three pairs that were found later, on Y₂O₃ and BaTiO₃, were missed by 0.4 to 0.6 J/m², and leave those figures nearly as they are. Only 16 of the listed crystals were compared, so the rest are unchecked, as are films of Sb, Bi and compounds.", "properties": {"work of adhesion": {"bar": "missed, with an error in a change of 0.73 J/m² where at most 0.45 was allowed, and 73% of signs right where 80% were needed", "least_change_taken_as_resolved": "0.8 J/m²"}}, "failed": {"a work of adhesion's change between two substrates": "an error in a change of 0.68 J/m², against a bar of 0.45 and 0.60 for predicting no change"}}, "warnings": ["There is no Hubbard U, and no spin unless the metal is a magnet, so electrons that pass to the oxide's cations are poorly described.", "The film is perfectly ordered, and none of its elements is let gather at a face. Its contact angle is only formal."], "work_of_adhesion_J_per_m2": 0.99, "work_to_part_J_per_m2": 0.99, "work_to_part_before_sides_relax_J_per_m2": 1.28, "work_to_part_by_PET_MAD_J_per_m2": 0.62, "given_back_as_sides_relax_J_per_m2": {"film": 0.05, "ceramic": 0.23}, "contact_angle_degrees": 113, "metal_surface_energy_J_per_m2": 1.63, "ceramic_surface_energy_mean_of_both_faces_J_per_m2": 1.43, "first_layer_above_highest_ceramic_atom_angstrom": 2.13, "first_layer_to_nearest_ceramic_atom": {"Au–O": {"least_angstrom": 2.35, "mean_angstrom": 2.82, "film_atoms": 3, "film_atoms_near_the_least": 1, "near_means_within_angstrom": 0.35}, "Au–Ta": {"least_angstrom": 2.83, "mean_angstrom": 3.45, "film_atoms": 3, "film_atoms_near_the_least": 1, "near_means_within_angstrom": 0.35}, "Cu–O": {"least_angstrom": 2.06, "mean_angstrom": 2.84, "film_atoms": 9, "film_atoms_near_the_least": 3, "near_means_within_angstrom": 0.35}, "Cu–Ta": {"least_angstrom": 2.83, "mean_angstrom": 3.41, "film_atoms": 9, "film_atoms_near_the_least": 5, "near_means_within_angstrom": 0.35}}, "in_the_top_angstrom_of_a_cell_of_the_bare_face": "2 O and 1 Ta", "area_angstrom2": 73.3, "film_principal_strains": [0.0516, -0.028], "angle_as_laid_between_film_shortest_in_plane_bond_and_face_shortest_repeat_degrees": 0.0, "k_mesh": [5, 2, 1], "electron_barrier_with_HSE06_edges_eV": 2.0, "ceramic_HSE06_gap_on_its_mesh_eV": 4.79, "barrier_range_over_the_middle_atoms_eV": 0.72, "barrier_definition": "The bulk's HSE06 conduction edge, lined up on the electrostatic potential at the slab's middle atoms, less the slab's r²SCAN+rVV10 Fermi level. The range is the span of those atoms' line-ups. That span is between single sites of a thin, relaxed slab, and isn't the mean's error. In 173 test designs the innermost atoms alone moved the mean by at most about 0.25 eV.", "bulk_HSE06_and_r2SCAN_edges_seconds_on_16_CPUs": 100, "crystals": ["Ta₂O₅ is indexed in C2/c, with a = 12.782 Å, b = 4.846 Å, c = 5.512 Å, β = 104.2°, as DFT relaxed it. It started from the Crystallography Open Database's entry 1528678, of Nb2O5, which PET-MAD relaxed first.", "Cu₃Au is indexed in Pm-3m, with a = 3.716 Å, as DFT relaxed it. It started from the Crystallography Open Database's entry 9013496, which PET-MAD relaxed first."], "structure_relaxed_by_PET_MAD": {"cell_angstrom": [[5.512, 0.0, 0.0], [2.375, 13.304, 0.0], [0.0, 0.0, 27.94]], "elements": ["O", "O", "Ta", "Ta", "O", "O", "O", "O", "O", "O", "Ta", "Ta", "O", "O", "O", "O", "Ta", "Ta", "O", "O", "O", "O", "O", "O", "Ta", "Ta", "O", "O", "O", "O", "Ta", "Ta", "O", "O", "O", "O", "O", "O", "Ta", "Ta", "O", "O", "O", "O", "Ta", "Ta", "O", "O", "O", "O", "O", "O", "Ta", "Ta", "O", "O", "Cu", "Cu", "Cu", "Cu", "Cu", "Cu", "Cu", "Cu", "Cu", "Au", "Au", "Au", "Cu", "Cu", "Cu", "Cu", "Cu", "Cu", "Cu", "Cu", "Cu", "Au", "Au", "Au", "Cu", "Cu", "Cu", "Cu", "Cu", "Cu", "Cu", "Cu", "Cu", "Au", "Au", "Au", "Cu", "Cu", "Cu", "Cu", "Cu", "Cu", "Cu", "Cu", "Cu", "Au", "Au", "Au"], "positions_angstrom": [[5.238, 4.627, 5.5], [3.67, 11.279, 5.5], [5.726, 2.833, 6.097], [4.158, 9.485, 6.097], [0.276, 0.993, 5.628], [4.22, 7.646, 5.628], [2.724, 0.576, 6.55], [6.668, 7.229, 6.55], [1.899, 3.075, 6.663], [5.842, 9.727, 6.663], [5.02, 6.116, 6.748], [3.451, 12.768, 6.748], [4.558, 2.713, 7.479], [2.99, 9.365, 7.479], [3.505, 5.5, 7.644], [7.449, 12.152, 7.644], [2.895, 1.831, 7.968], [6.838, 8.483, 7.968], [6.208, 5.204, 8.106], [4.64, 11.856, 8.106], [1.092, 0.964, 8.439], [5.036, 7.617, 8.439], [3.882, 0.627, 9.082], [2.314, 7.279, 9.082], [2.202, 5.169, 9.203], [6.146, 11.821, 9.203], [2.566, 3.295, 9.241], [6.509, 9.947, 9.241], [5.355, 2.983, 10.265], [3.786, 9.638, 10.256], [5.653, 1.152, 10.198], [4.082, 7.806, 10.202], [3.999, 5.623, 10.276], [2.43, 12.262, 10.275], [1.284, 5.334, 10.958], [5.226, 11.968, 10.957], [1.718, 1.116, 11.2], [5.651, 7.785, 11.22], [4.965, 4.49, 11.474], [3.402, 11.136, 11.474], [4.454, 0.792, 11.731], [2.872, 7.475, 11.744], [3.397, 3.653, 12.209], [7.337, 10.256, 12.189], [2.845, 0.209, 12.493], [1.272, 6.868, 12.507], [6.091, 3.318, 12.868], [4.515, 9.962, 12.859], [5.154, 5.774, 12.852], [3.584, 12.425, 12.852], [2.116, 5.509, 13.803], [6.042, 12.129, 13.813], [2.187, 3.563, 13.602], [6.14, 10.192, 13.577], [2.654, 1.61, 13.787], [6.508, 8.204, 13.892], [5.789, 16.749, 16.157], [8.72, 12.295, 16.045], [8.478, 21.175, 15.886], [9.988, 18.896, 15.861], [7.347, 14.433, 16.154], [7.091, 23.3, 16.151], [8.719, 16.719, 16.148], [6.043, 12.249, 15.874], [11.398, 21.161, 16.086], [7.22, 18.889, 15.983], [10.073, 14.478, 16.07], [9.902, 23.354, 16.057], [8.6, 18.288, 18.146], [5.967, 13.821, 18.157], [11.212, 22.702, 18.221], [7.186, 20.499, 18.113], [10.031, 16.018, 18.231], [7.388, 11.648, 18.145], [5.827, 18.314, 18.151], [8.73, 13.83, 18.168], [8.491, 22.7, 18.185], [9.889, 20.485, 18.082], [7.261, 16.071, 18.193], [4.666, 11.624, 18.147], [11.289, 19.828, 20.295], [8.66, 15.394, 20.295], [8.406, 24.263, 20.295], [7.218, 17.611, 20.295], [10.101, 13.176, 20.295], [9.847, 22.046, 20.295], [8.533, 19.828, 20.295], [5.904, 15.394, 20.295], [11.162, 24.263, 20.295], [9.974, 17.611, 20.295], [7.345, 13.176, 20.295], [7.091, 22.046, 20.295], [5.861, 16.872, 22.44], [8.744, 12.437, 22.44], [8.49, 21.307, 22.44], [9.932, 19.089, 22.44], [7.303, 14.654, 22.44], [7.049, 23.524, 22.44], [8.617, 16.872, 22.44], [5.988, 12.437, 22.44], [11.246, 21.307, 22.44], [7.176, 19.089, 22.44], [10.059, 14.654, 22.44], [9.805, 23.524, 22.44]]}, "structure_relaxed_by_DFT": {"cell_angstrom": [[5.512, 0.0, 0.0], [2.375, 13.304, 0.0], [0.0, 0.0, 27.94]], "elements": ["O", "O", "Ta", "Ta", "O", "O", "O", "O", "O", "O", "Ta", "Ta", "O", "O", "O", "O", "Ta", "Ta", "O", "O", "O", "O", "O", "O", "Ta", "Ta", "O", "O", "O", "O", "Ta", "Ta", "O", "O", "O", "O", "O", "O", "Ta", "Ta", "O", "O", "O", "O", "Ta", "Ta", "O", "O", "O", "O", "O", "O", "Ta", "Ta", "O", "O", "Cu", "Cu", "Cu", "Cu", "Cu", "Cu", "Cu", "Cu", "Cu", "Au", "Au", "Au", "Cu", "Cu", "Cu", "Cu", "Cu", "Cu", "Cu", "Cu", "Cu", "Au", "Au", "Au", "Cu", "Cu", "Cu", "Cu", "Cu", "Cu", "Cu", "Cu", "Cu", "Au", "Au", "Au", "Cu", "Cu", "Cu", "Cu", "Cu", "Cu", "Cu", "Cu", "Cu", "Au", "Au", "Au"], "positions_angstrom": [[5.238, 4.627, 5.5], [3.67, 11.279, 5.5], [5.726, 2.833, 6.097], [4.158, 9.485, 6.097], [0.276, 0.993, 5.628], [4.22, 7.646, 5.628], [2.724, 0.576, 6.55], [6.668, 7.229, 6.55], [1.899, 3.075, 6.663], [5.842, 9.727, 6.663], [5.02, 6.116, 6.748], [3.451, 12.768, 6.748], [4.558, 2.713, 7.479], [2.99, 9.365, 7.479], [3.505, 5.5, 7.644], [7.449, 12.152, 7.644], [2.895, 1.831, 7.968], [6.838, 8.483, 7.968], [6.208, 5.204, 8.106], [4.64, 11.856, 8.106], [1.092, 0.964, 8.439], [5.036, 7.617, 8.439], [3.882, 0.627, 9.082], [2.314, 7.279, 9.082], [2.202, 5.169, 9.203], [6.146, 11.821, 9.203], [2.566, 3.295, 9.241], [6.509, 9.947, 9.241], [5.368, 2.986, 10.242], [3.793, 9.644, 10.23], [5.646, 1.148, 10.201], [4.069, 7.808, 10.201], [4.0, 5.62, 10.262], [2.431, 12.258, 10.265], [1.284, 5.328, 10.944], [5.228, 11.967, 10.945], [1.708, 1.104, 11.193], [5.639, 7.774, 11.205], [4.963, 4.48, 11.465], [3.398, 11.126, 11.475], [4.443, 0.797, 11.713], [2.856, 7.479, 11.719], [3.396, 3.65, 12.166], [7.343, 10.257, 12.172], [2.846, 0.197, 12.499], [1.265, 6.861, 12.507], [6.054, 3.318, 12.872], [4.483, 9.962, 12.852], [5.14, 5.776, 12.843], [3.571, 12.431, 12.845], [2.11, 5.507, 13.768], [6.028, 12.124, 13.789], [2.174, 3.563, 13.56], [6.121, 10.185, 13.55], [2.662, 1.62, 13.755], [6.494, 8.208, 13.854], [5.782, 16.761, 16.103], [8.706, 12.31, 15.985], [8.45, 21.205, 15.859], [9.984, 18.914, 15.83], [7.343, 14.466, 16.075], [7.08, 23.326, 16.101], [8.71, 16.738, 16.098], [6.048, 12.273, 15.846], [11.393, 21.185, 16.018], [7.214, 18.909, 15.92], [10.051, 14.493, 16.015], [9.892, 23.368, 16.009], [8.596, 18.296, 18.084], [5.969, 13.829, 18.077], [11.21, 22.714, 18.142], [7.176, 20.504, 18.053], [10.024, 16.023, 18.167], [7.383, 11.647, 18.092], [5.817, 18.32, 18.09], [8.72, 13.841, 18.109], [8.481, 22.71, 18.128], [9.886, 20.496, 18.01], [7.25, 16.083, 18.117], [4.652, 11.642, 18.085], [11.274, 19.832, 20.204], [8.645, 15.397, 20.204], [8.391, 24.267, 20.204], [7.204, 17.615, 20.204], [10.087, 13.18, 20.204], [9.833, 22.05, 20.204], [8.518, 19.832, 20.204], [5.889, 15.397, 20.204], [11.148, 24.267, 20.204], [9.96, 17.615, 20.204], [7.331, 13.18, 20.204], [7.077, 22.05, 20.204], [5.847, 16.876, 22.35], [8.73, 12.441, 22.35], [8.476, 21.31, 22.35], [9.918, 19.093, 22.35], [7.288, 14.658, 22.35], [7.034, 23.528, 22.35], [8.603, 16.876, 22.35], [5.974, 12.441, 22.35], [11.232, 21.31, 22.35], [7.161, 19.093, 22.35], [10.044, 14.658, 22.35], [9.79, 23.528, 22.35]]}, "run_times": ["search of a film's placings with PET-MAD (104 atoms): 114 s on 16 vCPUs (AMD EPYC).", "r²SCAN+rVV10 relaxation of a slab, 5 runs (48 to 104 atoms): 96 to 272 s each on 16 vCPUs (AMD EPYC, Intel Xeon).", "r²SCAN+rVV10 levels of a slab (104 atoms): 94 s on 16 vCPUs (AMD EPYC)."]}